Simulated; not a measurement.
{"formula": "Na2Ti6O13", "space_group": "C2/m", "property": "relaxed structure and ground state", "method": {"name": "rVV10", "program": "VASP 6.6.1", "in_general": "The crystal is relaxed with density functional theory in VASP, a plane-wave PAW code, using rVV10, a nonlocal van der Waals functional, with spin. DFT starts from a learned potential's guess (PET-MAD or PET-OMat) where that lies near the starting structure, and from the starting structure too where the guess goes far. A few collinear magnetic orders are tried wherever a moment survives, and the relaxation keeps the starting symmetry unless such an order lowers it. All this is at 0 K, for perfectly ordered crystals, without zero-point energy, spin–orbit coupling or a Hubbard U. VASP gives the energies, forces and stresses, and our own optimiser moves the atoms and the cell, with the stress corrected for the finite cutoff."}, "values": {"volume_Å3_per_atom": 12.52, "density_g_per_cm3": 3.42, "formation_energy_eV_per_atom": -3.083, "band_gap_eV": 2.94, "least_direct_gap_eV": 2.94, "magnetic_order": "none"}, "structure": {"cell": {"a": 15.199, "b": 3.756, "c": 9.314, "beta": 98.68}, "sites": [["Na", "4i", 0.4629, 0, 0.2739], ["Ti", "4i", 0.1144, 0, 0.0957], ["Ti", "4i", 0.1643, 0, 0.436], ["Ti", "4i", 0.2264, 0, 0.7693], ["O", "2a", 0, 0, 0], ["O", "4i", 0.0684, 0, 0.2932], ["O", "4i", 0.1247, 0, 0.615], ["O", "4i", 0.163, 0, 0.914], ["O", "4i", 0.241, 0, 0.2472], ["O", "4i", 0.298, 0, 0.5704], ["O", "4i", 0.3561, 0, 0.881]], "relaxed_in": "rVV10", "starting_structure": "a measured one from the Crystallography Open Database", "before_relaxation": {"space_group": "C2/m", "cell": {"a": 15.11, "b": 3.744, "c": 9.169, "beta": 98.98}, "sites": [["Na", "4i", 0.4611, 0, 0.2658], ["Ti", "4i", 0.1144, 0, 0.0973], ["Ti", "4i", 0.1663, 0, 0.4364], ["Ti", "4i", 0.228, 0, 0.7709], ["O", "2a", 0, 0, 0], ["O", "4i", 0.0705, 0, 0.2924], ["O", "4i", 0.1266, 0, 0.6141], ["O", "4i", 0.1637, 0, 0.9132], ["O", "4i", 0.24, 0, 0.2447], ["O", "4i", 0.297, 0, 0.5713], ["O", "4i", 0.3567, 0, 0.883]]}}, "measured": ["Measured at an unlisted temperature: a = 15.110 Å, b = 3.744 Å, c = 9.169 Å and β = 98.98° (Kataoka et al., Chemistry of Materials, 2011; COD 4000748). The relaxed volume is 2.6% larger. In the measured cell, the relaxed fractional coordinates put every atom within 0.08 Å of its measured place."], "notes_on_the_results": {"notes": ["Relaxed Na₂Ti₆O₁₃: space group C2/m, 21 atoms in the primitive cell, 12.52 Å³ per atom, 3.42 g/cm³", "Neighbours: Na has 6 O (2 at 2.46, 2 at 2.60 and 2 at 3.04 Å) [4 more O at 3.28 to 3.34 Å]. Ti1 and Ti3 have 6 O at 1.77 to 2.29 Å [TiO₆ octahedron, uneven bonds, angles 76 to 104°]. Ti2 has 6 O (4 at 1.82 to 1.97 and 2 at 2.22 to 2.25 Å) [TiO₆ octahedron, uneven bonds, angles 77 to 109°]. O1 has 2 Ti at 1.83 Å (180° apart). O2 has 2 Ti at 1.82 and 2.06 Å (108° apart) and 2 Na at 2.46 Å. O3 has 2 Ti at 1.86 and 1.94 Å (110° apart) and 2 Na at 2.60 Å. O4 has 2 Ti at 1.77 and 1.95 Å (169° apart) and 2 Na at 3.04 Å. O5 and O6 have 4 Ti (2 at 1.95 to 1.97 and 2 at 2.21 to 2.29 Å, the nearest two 145 to 148° apart). O7 has 3 Ti (2 at 1.94 and 1 at 2.09 Å). The shortest Ti–Ti distance is 3.11 Å, Na–Ti 3.41 Å and Na–Na 3.76 Å.", "Formation energy: −3.083 eV per atom, from bcc Na (space group Im-3m), hcp Ti (space group P6_3/mmc) and O₂ molecules.", "Magnetism: no moments survive from a start with parallel spins.", "Band gap (rVV10): 2.94 eV, direct, at a point near k = (1, 0.34, 0). The valence bands are as high at Γ, to within 0.01 eV. Here k is in the reciprocal axes of the conventional cell."]}, "run_times": {"this_calculation": ["VASP, rVV10 single point, 2 runs (21 atoms): 1.9 min (25 k-points, spin-polarised, light settings) and 1.9 min (80 k-points) on 32 vCPUs.", "The learned potential PET-OMat, finite-difference Hessian to precondition DFT's relaxation (21 atoms): 15 s on 4 vCPUs (AMD EPYC).", "VASP, rVV10 relaxation (21 atoms, 25 k-points, 5 steps): 3.7 min on 32 vCPUs (AMD EPYC).", "VASP, rVV10 single point with band energies (21 atoms, 36 k-points, bands at 125 k-points): 4.6 min on 32 vCPUs (AMD EPYC).", "Together these used 6.4 vCPU-hours."]}}